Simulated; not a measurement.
{"formula": "Ca2Mg5Si8O22(OH)2", "space_group": "C2/m", "property": "the electronic and static permittivities, Born charges and optical vibrations at Γ", "method": {"name": "the dielectric response, starting from the crystal as relaxed in HSEsol", "program": "our DFT code", "run_in": "HSEsol", "as_run": ["Our DFT code calculated the response to a field and the vibrations at Γ by perturbation theory in HSEsol, for the relaxed crystal. The force constants come from a coarser k-mesh than usual, and are corrected by the change that r²SCAN shows between the two."], "by_quantity": ["birefringence: HSEsol, of the electrons alone, at long wavelengths; in size", "refractive index: HSEsol, of the electrons alone, at long wavelengths"], "in_general": "Perturbation theory gives the electronic permittivity and, except in most magnets, the Born charges. Where it can't take the ground state's functional, another stands in. Harmonic vibrations give the ions' part. Against measurements, r²SCAN's electronic permittivity was typically 5% off (HSE06's 2%), at worst 31% high or 66% low, and the top frequency 3%. Across 120 crystals, r²SCAN's static permittivity was typically 4% off below 20, and 21% above. Our DFT code gives the electrons' response and force constants. A repeat uses VASP. Our own scripts take slopes where runs give only forces or Berry phases, impose symmetry and sum rules, find the modes, and apply Gonze and Lee's formulas."}, "notes": ["Our DFT code calculated the response to a field and the vibrations at Γ by perturbation theory in HSEsol, for the relaxed crystal. The force constants come from a coarser k-mesh than usual, and are corrected by the change that r²SCAN shows between the two."], "structure": {"cell": {"a": 9.807, "b": 17.927, "c": 5.252, "beta": 104.64}, "sites": [["Ca", "4g", 0, 0.2776, 0], ["Mg", "2c", 0, 0, 0.5], ["Mg", "4g", 0, 0.0877, 0], ["Mg", "4h", 0, 0.1763, 0.5], ["H", "4i", 0.2109, 0, 0.2662], ["Si", "8j", 0.2123, 0.3282, 0.6967], ["Si", "8j", 0.2208, 0.4156, 0.2044], ["O", "4i", 0.1099, 0, 0.2154], ["O", "4i", 0.336, 0, 0.7893], ["O", "8j", 0.1109, 0.0862, 0.7171], ["O", "8j", 0.1181, 0.1718, 0.2235], ["O", "8j", 0.1344, 0.2514, 0.7092], ["O", "8j", 0.1544, 0.365, 0.4009], ["O", "8j", 0.1569, 0.3813, 0.9114]], "relaxed_in": "HSEsol", "starting_structure": "a measured one from the Crystallography Open Database"}, "values": {"electronic_permittivity": 2.59, "static_permittivity": 6.5, "refractive_index": 1.61, "birefringence": 0.029, "lowest_optical_vibration_at_Γ_in_cm⁻¹": 81, "highest_vibration_at_Γ_without_the_longitudinal_shift_in_cm⁻¹": 3879, "highest_vibration_at_Γ_with_the_longitudinal_shift_in_cm⁻¹": 3880}, "notes_on_the_results": {"notes": ["Electronic permittivity ε∞, with the ions held: 2.60 along b, and from 2.54 to 2.64 in the plane of a and c, with a mean of 2.59. Well below the gap and above the vibrations, the mean gives a refractive index of 1.610, and the birefringence is 0.029.", "Born charges in e, as means over directions, with their range over an element's sites: Ca +2.39, Mg +2.02 to +2.09, H +0.39, Si +3.14 to +3.26, O −1.79 to −1.38.", "Static permittivity, with the ions free and the cell held: 6.29 along b, and from 5.99 to 7.24 in the plane of a and c, with a mean of 6.50. Of the 3.91 that the ions add to the mean, 0.66 comes from the vibration at 454 cm⁻¹ (kinetic energy 66% O, 21% Si and 12% Mg), 0.48 from that at 460 cm⁻¹ (64% O, 23% Si and 12% Mg) and 0.41 from that at 137 cm⁻¹ (62% Ca and 30% O). The polar vibrations' mean frequency, weighted by what each adds and taken over inverse squares, is 270 cm⁻¹.", "Optical vibrations at Γ, without the longitudinal shift, run from 81 to 3879 cm⁻¹, and number 120. The lowest one's kinetic energy is 46% O, 27% Si and 24% Ca, and the highest one's 94% H. With the field that a long polar wave brings, the highest frequency in any direction is 3880 cm⁻¹."]}, "run_times": {"this_calculation": ["Our DFT code, HSEsol DFPT Γ-point phonons with their ground state (41 atoms, 12 k-points): 59 min on 32 vCPUs (AMD EPYC).", "Our DFT code, r²SCAN DFPT Γ-point phonons with their ground state, 2 runs (41 atoms): 87 s (12 k-points) and 1.9 min (24 k-points) on 16 vCPUs (Intel Xeon).", "Our DFT code, HSEsol single point (41 atoms, 9 k-points): 67 s on 16 vCPUs (AMD EPYC).", "Our DFT code, HSEsol DFPT permittivity and Born charges with their ground state (41 atoms, 9 k-points): 9.1 min on 16 vCPUs (Intel Xeon).", "Together these used 35 vCPU-hours."]}}